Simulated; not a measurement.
{"film": "amorphous InGaZnO₄", "defect": "one added H", "method": "Plane-wave PAW DFT in VASP 6.6.1, with the potentials In_d, Ga_d_GW, Zn, O and H, at 450 eV, in a periodic amorphous cell of about 72 metal atoms, made self-consistent at the one k-point (¼, ¼, ¼). Each run begins with a rough one in PBEsol, which in a charged cell gives a BRMIX warning, as it starts from neutral atoms. Every run is a single point at a structure that r²SCAN relaxed in our DFT code, in a cell that a learned potential had quenched. A defect's structure is a minimum from a search about one site. It needn't be the lowest there, nor its charge the stable one. The cell has one defect for about 100 O, and a uniform background cancels any charge. Its O are matched to the perfect film's by the least movement, which also names any vacant site, and a distance from the defect is from the nearest of that site and its H. r²SCAN and LAK are meta-GGAs, and HSE06 is a screened hybrid. A shift is a core electron's binding energy, as XPS sees it, less its element's mean in the perfect cell. An initial-state shift has no hole, and is that of the depth of r²SCAN's 1s level, for the metals too. A shift with the hole comes from the cost in total energy of taking an electron from one atom's O 1s, In 3d, Ga 2p or Zn 2p shell and out of the cell, while the valence electrons relax, without spin, and the atoms and the other core electrons are held. That cost less the 1s level's depth is set against its mean over eight O, or two atoms of that metal, drawn at random from the perfect cell, and the difference is added to the initial-state shift. A defect's cell is aligned with the perfect one on the levels of the half of the atoms that lie furthest from the defect. The atoms described are any hydroxyl's O, the nearest metal to any H on metal and, where electrons are trapped, the nearby metal or pair of metals whose spheres gain most s electrons in r²SCAN. Beside an H, those must also match the metals that hold the electrons in our DFT code. If that leaves no O or no metal, the most changed one is added, which is that within 4 Å whose 1s level the defect moves most, up or down. In, Ga and Zn count as bonded to O within 2.65, 2.35 and 2.5 Å, and to H within 2.45, 2.2 and 2.25, and H to O within 1.3.", "film's_making": "The film is modelled by 8 cubic, periodic and stoichiometric cells of 168 atoms, with no surface and no hydrogen of their own. A learned potential cooled each from a melt, at 10 K/ps from 1,900 to 700 K, at no pressure. r²SCAN relaxed the cells to zero pressure, though a cube keeps a shear stress of about 1 GPa, and aged them: it put a vacancy (neutral, and +2) or a proton at each O, or a hydride beside each metal atom, relaxed, undid that and relaxed again, and kept any form that was over 0.04 eV lower with no O–O or metal–metal bond. A wider search can still find lower ones. A sputtered or ALD film isn't made so, and its structure may differ.", "known_errors": "An initial-state shift can have the wrong sign beside a defect: in our first 450 or so defects, r²SCAN's hole added 0.4 to 1.0 eV at a hydroxyl, and took 0.3 to 1.0 eV from a metal with trapped electrons, 0.2 ± 0.1 from a hydride's metal and 0.1 ± 0.2 from an O beside a vacancy. Beside a charged defect that was alone, with no free carriers, the shifts would be roughly 0.2 eV higher for each positive charge and lower for each negative one, which can be 100% of them, and that isn't added. The few drawn atoms leave the zero of the shifts with a hole unsure by about 0.04 eV, or 8% of a shift of 0.5 eV. In five defects' cells, a cutoff of 600 eV or four k-points moved r²SCAN's shifts by at most 0.01 eV, or 2% of their mean size. Between gases, such shifts were within about 5% of those of PySCF with all electrons, though each metal had only two or three gases. No larger cell was tried, and no second code has repeated a film.", "lab_check": "Against hydroxyls' measured O 1s shifts in eight crystalline hydroxides and oxyhydroxides, r²SCAN's were 14% (0.16 eV) off on average, mostly too small, which passes our bar of 25%. LAK's and HSE06's were 12% off. In amorphous InGaZnO₄, ZnGa₂O₄ and ZnAl₂O₄, seven separations of O 1s from a metal's line, less the same in that metal's own oxide, were 92% (0.23 eV) off in r²SCAN, which misses that bar, though the sources themselves scatter by 0.1 to 0.3 eV. The shifts of metal–metal bonds in GaSe and InSe had the right sign and were 33% too small, but are too few for a test. No shift at a vacancy or a hydride was checked.", "series": "XPS shifts: added H atoms in amorphous InGaZnO₄", "cell": {"name": "cell 6, site 149", "atoms_with_no_defect": "In24 Ga24 Zn24 O96", "side_Å": 12.75, "film's_density_g/cm³": 5.84}, "charge": "−1", "hydrogen_is": "a hydroxyl", "atoms_within_4_Å_of_the_defect_or_described_below,_by_their_numbers_in_this_cell,_xyz_in_Å": "H 168: 0.00 0.00 0.00; O 159: 0.27 0.76 -0.56; O 78: -0.60 -1.06 1.20; Zn 54: 1.64 0.18 -1.85; Ga 26: 0.48 -0.32 2.49; Ga 27: -1.56 1.84 -1.05; Zn 57: 0.68 2.52 0.61; O 149: -2.54 0.02 -0.98; O 129: 0.34 1.49 2.34; O 153: -2.00 1.85 0.96; In 4: -2.70 -0.19 1.21; Ga 33: -1.31 -2.64 0.46; O 98: 0.63 -1.20 -2.79; O 144: -1.25 -2.67 -1.34; In 19: -1.64 -1.02 -2.65; O 115: 2.26 -0.80 2.40; O 114: -0.41 3.32 -0.86; O 112: -1.43 1.53 -2.92; Zn 69: 0.64 -2.99 -1.94; O 162: 2.12 -2.90 -0.53; O 166: 2.48 2.86 -0.39; O 121: 3.59 0.07 -1.64; Zn 48: 1.17 3.24 -1.97; O 86: 1.45 1.76 -3.25; Zn 71: -1.73 -0.73 -5.18", "about_this_form": ["In r²SCAN this form's highest filled level lies over the conduction edge or within 0.3 eV of it, so in a larger cell the band may take its electrons.", "Its H is bonded as at charge +1, and metals nearby trap the two further electrons. Except in Ga-rich films with no In, such forms nearly always lie over their site's form at +1 in HSE06, even with the Fermi level at the conduction edge.", "The film doesn't go back once this defect is undone, so its changes include a lasting rearrangement."], "atoms": [{"line": "O 1s of atom 159", "is": "a hydroxyl's O", "neighbours_(and_how_many_O_each_metal_has)": "Zn at 1.97 Å (4 O), Zn at 2.15 Å (5 O), Ga at 2.18 Å (6 O); H at 0.983 Å", "from_the_defect_Å": 0.98, "in_the_perfect_film": "Ga at 1.83 Å (4 O), Zn at 1.89 Å (4 O), Zn at 2.05 Å (5 O)", "moved_from_there_Å": 0.72, "initial-state_shift_in_r²SCAN_eV": 0.28, "of_which_the_change_from_the_perfect_film_eV": 1.02, "shift_with_the_hole_eV": {"r²SCAN": 0.9, "LAK": 1.03, "HSE06": 0.86}}, {"line": "In 3d of atom 19", "is": "a metal with a share of the trapped electrons", "neighbours": "O at 2.14, 2.16, 2.28 and 2.58 Å; nearest metal Zn at 2.55 Å", "from_the_defect_Å": 3.28, "in_the_perfect_film": "O at 2.10, 2.10, 2.11, 2.16 and 2.17 Å; nearest metal Zn at 2.98 Å", "moved_from_there_Å": 0.33, "s_electrons_gained_in_r²SCAN": 0.17, "initial-state_shift_in_r²SCAN_eV": -0.01, "of_which_the_change_from_the_perfect_film_eV": 0.14, "shift_with_the_hole_eV": {"r²SCAN": -0.55, "LAK": -0.56, "HSE06": -0.64}}, {"line": "Zn 2p of atom 71", "is": "a metal with a share of the trapped electrons", "neighbours": "O at 1.99, 2.02 and 2.03 Å; nearest metal In at 2.55 Å", "from_the_defect_Å": 5.51, "in_the_perfect_film": "O at 1.94, 1.99, 1.99 and 1.99 Å; nearest metal Zn at 2.93 Å", "moved_from_there_Å": 0.24, "s_electrons_gained_in_r²SCAN": 0.08, "initial-state_shift_in_r²SCAN_eV": 0.71, "of_which_the_change_from_the_perfect_film_eV": 0.52, "shift_with_the_hole_eV": {"r²SCAN": -0.05, "LAK": -0.11, "HSE06": -0.1}}], "other_atoms_within_4_Å": {"columns": "the atom (and its neighbours), its distance from the defect in Å, its initial-state shift in r²SCAN, and the change in that from the perfect film, in eV", "rows": ["O 78 (InGa2) 1.71 0.38 0.59", "Zn 54 (4 O) 2.48 -0.08 0.23", "Ga 26 (4 O) 2.56 0.29 0.76", "Ga 27 (6 O, was 5 O) 2.63 -0.27 -0.15", "Zn 57 (5 O) 2.68 -0.20 0.22", "O 149 (In3Ga) 2.72 0.07 0.01", "O 129 (InGaZn2) 2.79 0.24 0.51", "O 153 (In3Ga) 2.89 -0.14 0.04", "In 4 (6 O) 2.97 -0.06 0.24", "Ga 33 (4 O) 2.98 -0.01 0.20", "O 98 (InZn3) 3.11 -0.26 -0.34", "O 144 (InGaZn) 3.24 -0.42 -0.15", "O 115 (In2GaZn) 3.39 0.25 0.05", "O 114 (GaZn2) 3.46 -0.70 -0.15", "O 112 (InGa2Zn, was InGa2) 3.59 -0.49 -0.20", "Zn 69 (4 O) 3.62 -0.41 -0.12", "O 162 (InGaZn) 3.63 0.16 -0.02", "O 166 (InGaZn2) 3.81 0.08 0.17", "O 121 (InZn3) 3.95 -0.14 -0.05", "Zn 48 (4 O) 3.97 0.04 0.08", "O 86 (Ga2Zn2) 3.97 0.37 0.20"]}, "initial-state_shifts_in_r²SCAN_of_the_cell's_95_O_other_than_a_hydroxyl's": {"mean_change_from_the_perfect_film_of_the_13_within_4_Å_eV": 0.05, "greatest_eV": {"here": 0.78, "at_the_same_sites_in_the_perfect_film": 0.78}, "number_over_+0.8_eV": {"here": 0, "at_the_same_sites_in_the_perfect_film": 0}}, "rough_addition_to_the_shifts_beside_the_defect_if_it_were_alone,_with_no_background_or_free_carriers,_as_a_point_charge_in_the_film's_calculated_static_permittivity_eV": -0.2, "mean_seconds_for_one_hole_on_16_vCPUs,_with_the_last_two_starting_from_r²SCAN's_orbitals": {"the start in PBEsol": 274, "r²SCAN": 583, "LAK": 707, "HSE06": 2880}, "run_times": ["r²SCAN ground state, with core levels and field gradients, in VASP, 2 runs (168 to 169 atoms): 497 to 749 s each on 16 vCPUs (AMD EPYC, Intel Xeon).", "single points with a core hole in r²SCAN, then LAK, then HSE06, in VASP, 3 runs (169 atoms): 3,342 to 6,224 s each on 16 vCPUs (Intel Xeon).", "LAK ground state, with core levels and field gradients, in VASP (169 atoms): 680 s on 16 vCPUs (Intel Xeon).", "HSE06 ground state, with core levels and field gradients, in VASP (169 atoms): 3,274 s on 16 vCPUs (AMD EPYC)."]}